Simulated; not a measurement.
{"formula": "Bi6SbO12", "space_group": "R-3", "property": "Bader charges", "method": {"name": "r²SCAN, with Bader's analysis of the density", "program": "our DFT code", "known_error": "In our tests on over 100 crystals, our DFT code's and VASP's mean charges of an element differed by 0.01 e in the median, and by about 0.3 e at most, in perchlorates, where our DFT code's match a calculation with all the electrons."}, "notes": ["A Bader charge is not an oxidation state: in a salt it's usually smaller, and in an alloy it also counts how the atoms share the space.", "Our own script averages the atoms' charges, and gives any maximum of the density on a bond between two like atoms of a non-metal or metalloid to those atoms.", "Electrons between the atoms, as in an electride, count as an atom's unless the density has a maximum there.", "The values leave out spin–orbit coupling."], "structure": {"cell": {"a": 10.328, "c": 9.416}, "sites": [["Bi", "18f", 0.0469, 0.2425, 0.66], ["Sb", "3a", 0, 0, 0], ["O", "18f", 0.0388, 0.2046, 0.3882], ["O", "18f", 0.045, 0.1802, 0.8843]], "relaxed_in": "r²SCAN", "starting_structure": "a calculated one from the Alexandria database"}, "values": {"mean_charges_e": {"Bi": 1.99, "Sb": 3.05, "O": -1.25}, "mean_basin_volumes_Å3": {"Bi": 18.2, "Sb": 9.2, "O": 14.3}}, "ground_state": {"method": "r²SCAN", "program": "our DFT code", "energy_above_hull_meV_per_atom": 56, "magnetic_order": "none"}, "notes_on_the_results": {"notes": ["The remaining notes are on the crystal's structure and ground state.", "The ground state's Fermi level lies about 0.1 eV below a gap of about 3.0 eV, with 1 hole between them for every 19 atoms."]}, "run_times": {"this_property": ["Our DFT code, r²SCAN single point with Bader charges (19 atoms, 325 k-points): 14 s on 16 vCPUs (AMD EPYC)."]}}